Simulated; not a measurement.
{"formula": "La4FeCl5", "space_group": "C2/m", "property": "plasma frequency and Fermi velocity", "method": {"name": "r²SCAN+rVV10", "program": "The DFT code and BoltzTraP2 26.3.1", "known_error": "In our tests on 28 metals, its plasma frequencies missed the measured ones by 13% in the median and were mostly too high, most of all in the magnets Fe and FeSn, at 1.7 and 2.6 times the measured."}, "notes": ["BoltzTraP2 interpolated the bands from 686 irreducible k-points. The sums over the Fermi surface are at 300 K, without spin–orbit coupling. The plasma frequency is Drude's, unscreened. All electrons are taken to have one mean free path λ, which isn't calculated. Correlations that make electrons heavier are left out.", "These are the figures of the magnetic order that is given, and can change much with that order.", "The remaining notes are on the crystal's structure and ground state.", "Without a U, r²SCAN+rVV10 can turn an insulating oxide or halide with moments into a metal.", "r²SCAN+rVV10 can give a metal moments that are too large, or that the real one lacks, and can choose the wrong order.", "r²SCAN puts the magnetic metals Cr, Fe and Co too low in energy beside many of their compounds, so this crystal's energy above the hull may be too high."], "caution": "Some of these results are doubtful; see the notes after them.", "structure": {"cell": {"a": 17.123, "b": 4.165, "c": 8.933, "beta": 125.78}, "sites": [["La", "4i", 0.159, 0, 0.083], ["La", "4i", 0.4345, 0, 0.6739], ["Fe", "2a", 0, 0, 0], ["Cl", "2c", 0, 0, 0.5], ["Cl", "4i", 0.2401, 0, 0.63], ["Cl", "4i", 0.3579, 0, 0.1604]], "relaxed_in": "r²SCAN+rVV10", "starting_structure": "a calculated one from the Alexandria database"}, "values": {"plasma_frequency_eV": 0.98, "rms_fermi_velocity_1e5_m_per_s": 2.69, "resistivity_times_mean_free_path_1e-16_ohm_m2": 143, "lowest_plasma_frequency_eV": 0.66, "highest_plasma_frequency_eV": 1.13, "resistivity_times_mean_free_path_along_best_axis_1e-16_ohm_m2": 112, "resistivity_times_mean_free_path_along_worst_axis_1e-16_ohm_m2": 303, "spin_polarisation_of_current_percent": 10}, "ground_state": {"method": "r²SCAN+rVV10", "program": "dft", "energy_above_hull_meV_per_atom": 48, "magnetic_order": "ferromagnetic", "kind_of_order_is_decided_in_this_method": false}, "notes_on_the_results": {"notes": ["The plasma frequency is 1.13 eV at 2° from the normal to the ab plane, 1.09 along b and 0.66 at 2° from a, with a root mean square of 0.98.", "The resistivity times λ is 112 × 10⁻¹⁶ Ω m² at 7° from the normal to the ab plane, 115 along b and 303 at 7° from a, with a harmonic mean of 143.", "The mean plasma frequency is 0.73 eV for the majority spin and 0.66 eV for the minority spin, which add in squares. In these sums the two spins have 0.09 and 0.04 states per eV and atom, with root-mean-square velocities of 2.43 and 3.18 × 10⁵ m/s. With one relaxation time, the current's spin polarisation is 10%, in favour of the majority spin.", "In this method it has few carriers, whose number rests on a slight overlap of the bands, so these figures are only rough.", "The remaining notes are on the crystal's structure and ground state.", "The crystal's relaxation moved far from the starting structure.", "The magnetic order is undecided, since the lowest states are too close to rank with confidence."]}, "run_times": {"this_property": ["r²SCAN+rVV10 single point with band energies, 5 runs (10 atoms, 432 k-points, spin-polarised): from 38 s (bands at 238 k-points) to 2.7 min (bands at 686 k-points) on 16 vCPUs (Intel Xeon), summing to 6.0 min.", "BoltzTraP2, band interpolation and Boltzmann transport, 3 runs (10 atoms, 7 bands): from 4 s (95 irreducible k-points) to 6 s (686 irreducible k-points) on 4 vCPUs, summing to 14 s.", "Together these used 96 vCPU-minutes."]}}